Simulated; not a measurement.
{"formula": "Na5Nd4Ge4O16F", "space_group": "I-4", "property": "electronic permittivity and Born charges", "method": {"name": "HSE06 perturbation theory, with the ions held, on the structure from r²SCAN", "program": "our DFT code", "known_error": "In our tests of HSE06 on 19 crystals without moments, the electronic permittivity was typically 2% from the measured one, and at worst 35% too low, but no tested crystal had 4f in the core."}, "notes": ["The indices and the reflectance, at normal incidence, hold well below the gap and above the vibrations, and the polarisability is by Clausius and Mossotti's relation. A single permittivity is a mean over directions, and the single index and the reflectance follow from the mean electronic permittivity. The principal indices are listed lowest first, and the birefringence is their spread.", "Tensors have x along a and y in the plane of a and b, and a Born tensor is that of the atom at its site's listed position, with a row for each direction of the field. An element's sites are numbered in the structure's order.", "The structure's stability wasn't tested in HSE06.", "The remaining notes are on the crystal's structure and ground state.", "Nd is calculated as trivalent, with its 4f electrons held in the core, so their moment and levels are left out. Its PAW file is pslibrary's, regenerated with an added f projector that was set by agreement with VASP.", "The gap in r²SCAN is usually too narrow, but the 4f levels that are left out, above all Pr's and Tb's, can really lie inside a wide gap, and make the real one narrower still."], "structure": {"cell": {"a": 12.043, "c": 5.692}, "sites": [["Na", "2a", 0, 0, 0], ["Na", "8g", 0.0873, 0.3953, 0.4749], ["Nd", "8g", 0.1156, 0.8182, 0.4741], ["Ge", "8g", 0.1026, 0.2479, 0.9894], ["O", "8g", 0.0345, 0.2167, 0.7249], ["O", "8g", 0.0463, 0.1731, 0.2234], ["O", "8g", 0.1071, 0.3912, 0.0412], ["O", "8g", 0.2044, 0.7603, 0.078], ["F", "2b", 0, 0, 0.5]], "relaxed_in": "r²SCAN", "starting_structure": "a calculated one from the Materials Project"}, "values": {"electronic_permittivity": 3.06, "refractive_index": 1.75, "principal_refractive_indices": [1.74, 1.74, 1.763], "birefringence": 0.023, "reflectance_below_the_gap": 0.074, "electronic_polarisability_Å3_per_formula_unit": 40.1, "electronic_permittivity_tensor": [[3.03, 0, 0], [0, 3.03, 0], [0, 0, 3.11]], "born_charges_e": [{"site": "Na1", "mean": 1.13, "tensor": [[1.15, 0.03, 0], [-0.03, 1.15, 0], [0, 0, 1.11]]}, {"site": "Na2", "mean": 1.16, "tensor": [[1.22, 0.04, -0.01], [0.05, 1.19, 0.01], [-0.02, 0, 1.07]]}, {"site": "Nd", "mean": 3.82, "tensor": [[4.24, -0.19, -0.2], [-0.16, 3.47, -0.02], [-0.14, -0.08, 3.76]]}, {"site": "Ge", "mean": 2.99, "tensor": [[2.84, 0.41, 0.02], [0.37, 2.66, 0.14], [-0.09, -0.03, 3.46]]}, {"site": "O1", "mean": -2.09, "tensor": [[-2.39, -0.02, -0.63], [-0.03, -1.36, -0.44], [-0.54, -0.43, -2.53]]}, {"site": "O2", "mean": -2.03, "tensor": [[-2.19, -0.15, 0.37], [-0.08, -1.39, 0.39], [0.37, 0.44, -2.5]]}, {"site": "O3", "mean": -1.8, "tensor": [[-1.92, -0.13, 0], [-0.14, -2.11, -0.12], [0.03, -0.16, -1.37]]}, {"site": "O4", "mean": -1.96, "tensor": [[-1.89, 0.29, 0.41], [0.22, -2.07, 0.05], [0.43, -0.01, -1.93]]}, {"site": "F", "mean": -1.48, "tensor": [[-1.74, -0.07, 0], [0.07, -1.74, 0], [0, 0, -0.96]]}]}, "ground_state": {"method": "r²SCAN", "program": "our DFT code", "energy_above_hull_meV_per_atom": 4, "magnetic_order_without_4f_moments": "none"}, "run_times": {"this_property": ["Our DFT code, HSE06 single point (30 atoms, 3×3×3 k-mesh): 1.8 min on 16 vCPUs (AMD EPYC).", "Our DFT code, HSE06 DFPT permittivity and Born charges with their ground state (30 atoms, 3×3×3 k-mesh): 14 min on 32 vCPUs (Intel Xeon).", "Together these used 7.8 vCPU-hours."]}}